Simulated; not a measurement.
{"formula": "Cs4Ge(P2Se6)2", "space_group": "Pca2_1", "property": "relaxed structure and ground state", "method": {"name": "r²SCAN+rVV10", "program": "dft", "in_general": "The crystal is relaxed with density functional theory in a plane-wave PAW code, using r²SCAN+rVV10, with spin. That is r²SCAN, a meta-GGA functional, with the nonlocal rVV10 term for dispersion forces. DFT starts from a learned potential's guess (PET-MAD or PET-OMat) where that lies near the starting structure, and from the starting structure too where the guess goes far. A few collinear magnetic orders are tried wherever a moment survives, and the relaxation keeps the starting symmetry unless such an order lowers it. All this is at 0 K, for perfectly ordered crystals, without zero-point energy, spin–orbit coupling or a Hubbard U."}, "structure": {"cell": {"a": 14.257, "b": 7.589, "c": 24.61}, "sites": [["Cs", "4a", 0.035, 0.2347, 0], ["Cs", "4a", 0.124, 0.27, 0.3919], ["Cs", "4a", 0.1737, 0.6828, 0.1259], ["Cs", "4a", 0.1797, 0.7176, 0.7652], ["Ge", "4a", 0.0774, 0.1681, 0.6917], ["P", "4a", 0.0466, 0.726, 0.3038], ["P", "4a", 0.1002, 0.2267, 0.8372], ["P", "4a", 0.1074, 0.3346, 0.5562], ["P", "4a", 0.2069, 0.1105, 0.5766], ["Se", "4a", 0.0169, 0.7556, 0.0162], ["Se", "4a", 0.0557, 0.945, 0.2386], ["Se", "4a", 0.0591, 0.4791, 0.2613], ["Se", "4a", 0.0697, 0.4389, 0.6422], ["Se", "4a", 0.1041, 0.9384, 0.6283], ["Se", "4a", 0.1053, 0.9788, 0.8778], ["Se", "4a", 0.1347, 0.458, 0.8826], ["Se", "4a", 0.1408, 0.7798, 0.3685], ["Se", "4a", 0.1821, 0.1958, 0.1292], ["Se", "4a", 0.1889, 0.5322, 0.5166], ["Se", "4a", 0.1941, 0.2216, 0.759], ["Se", "4a", 0.2391, 0.9835, 0.5023]], "relaxed_in": "r²SCAN+rVV10", "starting_structure": "a measured one from the Crystallography Open Database", "before_relaxation": {"space_group": "Pca2_1", "cell": {"a": 14.327, "b": 7.62, "c": 24.63}, "sites": [["Cs", "4a", 0.0363, 0.2344, 0], ["Cs", "4a", 0.1244, 0.2697, 0.3919], ["Cs", "4a", 0.1746, 0.6824, 0.1248], ["Cs", "4a", 0.1786, 0.7171, 0.7658], ["Ge", "4a", 0.0769, 0.171, 0.6918], ["P", "4a", 0.0463, 0.7279, 0.3031], ["P", "4a", 0.0986, 0.227, 0.8364], ["P", "4a", 0.107, 0.3333, 0.557], ["P", "4a", 0.2048, 0.1121, 0.5775], ["Se", "4a", 0.016, 0.7567, 0.0166], ["Se", "4a", 0.0549, 0.942, 0.2383], ["Se", "4a", 0.0585, 0.4813, 0.2611], ["Se", "4a", 0.0685, 0.4373, 0.6419], ["Se", "4a", 0.1035, 0.9426, 0.6289], ["Se", "4a", 0.1048, 0.9812, 0.8769], ["Se", "4a", 0.1333, 0.4567, 0.8819], ["Se", "4a", 0.1405, 0.7816, 0.3674], ["Se", "4a", 0.1859, 0.1972, 0.1306], ["Se", "4a", 0.1874, 0.5293, 0.5173], ["Se", "4a", 0.1914, 0.2223, 0.7592], ["Se", "4a", 0.2369, 0.982, 0.5041]]}}, "values": {"volume_Å3_per_atom": 31.7, "density_g_per_cm3": 4.18, "formation_energy_eV_per_atom": -0.692, "cohesive_energy_eV_per_atom": 3.25, "band_gap_eV": 1.56, "least_direct_gap_eV": 1.56, "magnetic_order": "none"}, "measured": ["The calculation began from the structure of COD 4119043 (Morris et al., Journal of the American Chemical Society, 2012, doi:10.1021/ja309386e)."], "notes_on_the_results": {"notes": ["Relaxed Cs₄Ge(P₂Se₆)₂: space group Pca2_1, 84 atoms in the primitive cell, 31.70 Å³ per atom, 4.18 g/cm³", "Neighbours: Cs1 and Cs2 have 10 Se at 3.64 to 4.25 Å [more Se from 4.46 Å]. Cs3 has 10 Se at 3.52 to 4.12 Å, 1 Cs at 4.02 Å and 1 Ge at 4.09 Å [1 more Se at 4.89 Å]. Cs4 has 11 Se at 3.56 to 4.27 Å, 1 Cs at 4.02 Å and 1 Ge at 4.13 Å. Ge has 4 Se (1 at 2.37, 2 at 2.38 and 1 at 2.39 Å) [GeSe₄ tetrahedron, angles 100 to 121°]. P1, P2, P3 and P4 have 3 Se at 2.12 to 2.35 Å and 1 P at 2.27 to 2.28 Å. Se1, Se3, Se8 and Se12 have 1 P at 2.12 to 2.15 Å and 4 Cs at 3.55 to 4.25 Å. Se2, Se4, Se5 and Se11 have 1 P at 2.31 to 2.35 Å, 1 Ge at 2.37 to 2.39 Å (P–Se–Ge 92 to 100°) and 3 Cs at 3.61 to 4.27 Å. Se6, Se9 and Se10 have 1 P at 2.13 to 2.15 Å and 3 Cs at 3.52 to 3.90 Å. Se7 has 1 P at 2.14 Å and 4 Cs (3 at 3.56 to 3.73 and 1 at 4.23 Å). The shortest Cs–P distance is 3.86 Å.", "Formation energy: −0.692 eV per atom, from bcc Cs (space group Im-3m), Ge (space group Fd-3m), black P (space group Cmce; measured enthalpies usually start from red P or else from white P, which lies higher) and trigonal Se (space group P3_121).", "Magnetism: no moments survive from a start with parallel spins.", "Band gap (r²SCAN+rVV10): 1.56 eV, direct, at Γ."]}, "run_times": {"this_calculation": ["The learned potential PET-MAD, first guess at the structure, which DFT may not use (84 atoms): 18 s on 4 vCPUs (Intel Xeon).", "r²SCAN+rVV10 single point, 2 runs (84 atoms): 90 s (16 k-points) and 2.4 min (6 k-points, spin-polarised) on 16 vCPUs (AMD EPYC).", "r²SCAN+rVV10 relaxation (84 atoms, 6 k-points, 8 steps): 2.0 min on 16 vCPUs (AMD EPYC).", "r²SCAN+rVV10 single point with band energies, 2 runs (84 atoms, 6 k-points): 1.7 min (bands at 5 k-points) and 5.4 min (bands at 48 k-points) on 16 vCPUs.", "Together these used 3.5 vCPU-hours."]}}